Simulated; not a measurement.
{"material": "amorphous Si₆₉Y₃₁ oxynitride with 18% N", "family": "silicate, aluminate and oxynitride glasses", "design": {"Al": 0, "Mg": 0, "Sr": 0, "La": 0, "Y": 31, "Sc": 0, "Ta": 0, "Ti": 0, "nitrogen": 18}, "nominal_atomic_percent": {"Si": 25.62, "Y": 11.51, "O": 51.55, "N": 11.31}, "method": "A learned potential (a NEP fitted to r²SCAN) cooled 16 melts of about 400 atoms from 4006 K at 7 K/ps in LAMMPS. Anions were kept from pairing in the melts, and any percentage of N in the name is of the anions. The densities and neighbours are the potential's, at 300 K, over the 16 that stayed amorphous. The mean coordination counts the anions around a cation, which lie within 2.1 Å of Si and 3 Å of Y, or 0.1 Å more for nitrogen. The neighbours are counted in the same way. The rest are means over small cells, which the potential quenched faster. r²SCAN in the DFT code relaxed the atoms without spin, in a cell whose volume the potential had set, and HSE06 was run on the result. A gap lies between a cell's highest filled and lowest empty levels at Γ, so tail and defect states count. The formation energy is from the elements' crystals and O₂ and N₂ molecules, with no correction. The quench is many orders of magnitude faster than any real melt's, and the glass has no hydrogen or pores, so a deposited film may be denser or lighter. This composition may crystallise, unmix or lose nitrogen when it is really melted.", "check_against_measurements": {"summary": "This method's density was compared with 56 measurements on bulk silicate, aluminate and oxynitride glasses, of which 23 were new after the potential's last refit. It was 4% low on average and 11% low at worst, in the only glass with Ta, and a change between two glasses was off by 3.7% (root mean square). Only one glass had Ti, and every one with nitrogen also had Mg, Sr, Sc, Y or La. The number density is the same quantity over the known mean mass, so it has the same errors. No deposited film was compared, and nor was any gap, formation energy or coordination number.", "properties": {"density": {"bar": "met", "least_change_taken_as_resolved": "8%"}, "number density": {"bar": "met", "least_change_taken_as_resolved": "8%"}}}, "density_g_per_cm3": {"mean": 3.364, "standard_error": 0.011}, "atoms_per_nm3": {"mean": 74.317, "standard_error": 0.246}, "mean_coordination": {"mean": 4.744, "standard_error": 0.009}, "formation_energy_ev_per_atom": {"mean": -2.801, "standard_error": 0.003}, "r2scan_gap_ev": {"mean": 3.889, "standard_error": 0.109}, "hse06_gap_ev": {"mean": 4.821, "standard_error": 0.112}, "each_glass_density_g_per_cm3": [3.37, 3.343, 3.255, 3.334, 3.393, 3.342, 3.353, 3.352, 3.431, 3.416, 3.377, 3.291, 3.387, 3.403, 3.403, 3.373], "neighbours": {"Si": {"O": {"number": 2.936, "distance_angstrom": 1.642}, "N": {"number": 1.068, "distance_angstrom": 1.721}}, "Y": {"O": {"number": 5.536, "distance_angstrom": 2.37}, "N": {"number": 0.855, "distance_angstrom": 2.482}}}, "small_cells": {"asked": 6, "relaxed": 6, "with_hse06": 6, "whose_relaxation_ended_early": 0, "with_crystalline_order": 0}, "run_times": ["a learned potential's quench at 7 K/ps in LAMMPS, 4 melts to a run, 4 runs (399 to 401 atoms): 2,816 to 3,770 s each on 4 vCPUs (AMD EPYC, Intel Xeon).", "a learned potential's quench of 6 small cells in LAMMPS (78 atoms): 226 s on 4 vCPUs (AMD EPYC).", "r²SCAN relaxation, 6 runs (78 to 81 atoms): 21 to 67 s each on 16 vCPUs (AMD EPYC, Intel Xeon).", "r²SCAN single point, 6 runs (78 to 81 atoms): 6 to 10 s each on 16 vCPUs (Intel Xeon).", "HSE06 single point, 6 runs (78 to 81 atoms): 12 to 49 s each on 16 vCPUs (AMD EPYC, Intel Xeon)."]}